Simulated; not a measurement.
{"formula": "CeTl2Sn", "space_group": "P4/mmm", "property": "magnetic ground state among collinear orders", "method": {"name": "r²SCAN", "program": "dft", "known_error": "On compounds of Ce, Yb and the actinides in our tests, it told rightly whether a magnet has a net moment or is an antiferromagnet in 29 of 41, and gave moments to 30 of 43 that have no magnetic order. Its competing phases and elements may have used any of our builds. Put on one zero, their energies agreed within 0.13 meV per atom in nine of ten, but about one magnetic run in fifty ended in another state."}, "notes": ["The moments are spins alone, and a site's is that within a sphere whose radius is about 0.4 of its atom's shortest bond.", "The values with spin–orbit coupling rest on a further run, with no atom moved and the spins started along c. All the others leave it out. A small change in Ce's spin doesn't show that the coupling matters little.", "r²SCAN leaves the 4f electron of trivalent Ce at the Fermi level, which can make an insulator a metal. A partly filled 4f shell has several states in r²SCAN, and a calculation can end in one that is up to 0.1 eV per atom above the lowest.", "r²SCAN can give a metal moments that are too large, or that the real one lacks, and can choose the wrong order.", "The moment on Ce is the spin alone, without the orbital moment, which opposes the spin and is usually larger."], "caution": "Some of these results are doubtful; see the notes after them.", "structure": {"cell": {"a": 4.743, "c": 4.91}, "sites": [["Ce", "1a", 0, 0, 0], ["Tl", "2e", 0, 0.5, 0.5], ["Sn", "1c", 0.5, 0.5, 0]], "relaxed_in": "r²SCAN", "starting_structure": "a calculated one from the Open Quantum Materials Database"}, "values": {"magnetic_order": "antiferromagnetic", "kind_of_order_is_decided_in_this_method": true, "net_moment_μB_per_formula_unit": 0.0, "site_moments_μB": {"Ce": [1.03, -1.03]}, "with_spin_orbit": {"sizes_of_spin_moments_μB": {"Ce": 1.01}}, "without_it_on_the_same_k_points": {"sizes_of_spin_moments_μB": {"Ce": 1.03}}, "list_of_orders_from_another_structure_or_filling": [{"order": "the ground state's order (spins opposed in half of the Ce–Ce pairs at 4.71 Å and all at 4.96 Å)", "energy_meV_per_magnetic_atom": -60}, {"order": "spins opposed in half of the Ce–Ce pairs at 4.71 Å and none at 4.96 Å", "energy_meV_per_magnetic_atom": -57}, {"order": "spins opposed in all of the Ce–Ce pairs at 4.71 Å and all at 4.96 Å", "energy_meV_per_magnetic_atom": -27}, {"order": "spins opposed in none of the Ce–Ce pairs at 4.71 Å and all at 4.96 Å", "energy_meV_per_magnetic_atom": -2.0}, {"order": "parallel spins", "energy_meV_per_magnetic_atom": 0}]}, "ground_state": {"method": "r²SCAN", "program": "dft", "energy_above_hull_meV_per_atom": 0}, "notes_on_the_results": {"notes": ["By their coarse meshes of k-points, the list's energies can be several meV off.", "Spins are opposed in half of the Ce–Ce pairs at 4.74 Å and in all at 4.91 Å. The spins form alternating (101) layers, 3.4 Å apart.", "This is the lowest state found from seven collinear starts. The list's distances and energies, per Ce, are from rougher runs with fewer k-points, on the structure to which parallel spins first relaxed. With the two compared states relaxed and with the full k-points, this state lies 5.1 meV per Ce below parallel spins. The list leaves out further states, from +3.8 up.", "Parallel spins gain 62 meV per Ce by a distortion that changes the crystal's symmetry, to which an opposed order led, and the comparison allows for that. Much of that gain may come from another filling of the f orbitals, and not from the atoms' moves.", "In its magnetic order, a distortion strains the crystal by up to 0.9%, which is averaged out in the structure that is given.", "The list is from before parallel spins gained 62 meV per Ce, so its differences hold much of that gain, and aren't couplings of the spins."]}}